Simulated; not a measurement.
{"formula": "K2MnF6", "space_group": "Fm-3m", "property": "infrared spectrum", "method": {"name": "r²SCAN+U (U = 1.7 eV on Mn), from the harmonic vibrations at Γ and the Born charges, with those charges from Berry phases, and with the electronic permittivity in HSE06", "program": "dft", "known_error": "In our tests of r²SCAN on 200 measured infrared and Raman lines of 41 crystals, half of the frequencies were within 1.6% and nine in ten within 7%, soft ones worst, but no intensity was compared with a measurement; none of those tests was on a magnet."}, "notes": ["In our tests HSE06's electronic permittivity was 5% below the measured one in MnO, and 7 to 25% below PBEsol+U's in four oxides.", "By symmetry, the optical modes are A1g + Eg + 2T2g, seen in Raman spectra alone; 3T1u, seen in infrared spectra alone; and T1g + T2u, seen in neither.", "Only a few kinds of bond are examined in naming a mode's motion, so it may also stretch others.", "The magnetic order has less symmetry than the atoms, and the modes are averaged over its domains, so any splitting that it causes is left out.", "The lines are at their harmonic, transverse frequencies. Stability away from Γ wasn't calculated. Intensities are areas, averaged over directions and for a mole of the formula as it's written. A relative one has the largest as 100, and is null where symmetry forbids the line. Only the main shares of the kinetic energy are given.", "The remaining notes are on the crystal's structure and ground state.", "In our tests on five chlorides and bromides, the gap in r²SCAN with a U was up to 1.5 eV too narrow. We have tested no fluoride, whose gap may be several eV too narrow.", "r²SCAN+U can choose the wrong magnetic order, or give one to a crystal that really has none."], "caution": "The crystal's structure or ground state is in some doubt; see the notes after the results.", "values": {"infrared_active_lines": 3, "strongest_line_cm-1": 632, "its_intensity_km_per_mol": 1255, "total_intensity_km_per_mol": 1663, "highest_polar_longitudinal_frequency_cm-1": 691, "lines": [{"frequency_cm-1": 57, "symmetry": "T1g", "relative_intensity": null, "raman_active": false, "kinetic_energy": "F 100%", "motion": "turns MnF₆ groups"}, {"frequency_cm-1": 120, "symmetry": "T2g", "relative_intensity": null, "raman_active": true, "kinetic_energy": "K 100%"}, {"frequency_cm-1": 120, "symmetry": "T1u", "relative_intensity": 25, "raman_active": false, "kinetic_energy": "K 68%, F 22%"}, {"frequency_cm-1": 221, "symmetry": "T2u", "relative_intensity": null, "raman_active": false, "kinetic_energy": "F 100%", "motion": "bends MnF₆ groups"}, {"frequency_cm-1": 301, "symmetry": "T2g", "relative_intensity": null, "raman_active": true, "kinetic_energy": "F 100%", "motion": "bends MnF₆ groups"}, {"frequency_cm-1": 331, "symmetry": "T1u", "relative_intensity": 8, "raman_active": false, "kinetic_energy": "F 77%, Mn 23%", "motion": "bends MnF₆ groups"}, {"frequency_cm-1": 511, "symmetry": "Eg", "relative_intensity": null, "raman_active": true, "kinetic_energy": "F 100%", "motion": "stretches Mn–F antisymmetrically"}, {"frequency_cm-1": 599, "symmetry": "A1g", "relative_intensity": null, "raman_active": true, "kinetic_energy": "F 100%", "motion": "stretches Mn–F symmetrically"}, {"frequency_cm-1": 632, "symmetry": "T1u", "relative_intensity": 100, "raman_active": false, "kinetic_energy": "F 55%, Mn 45%", "motion": "stretches Mn–F antisymmetrically"}]}, "structure": {"cell": {"a": 8.123}, "sites": [["K", "8c", 0.25, 0.25, 0.25], ["Mn", "4a", 0, 0, 0], ["F", "24e", 0.2228, 0, 0]], "relaxed_in": "r²SCAN+U (U = 1.7 eV on Mn)", "starting_structure": "a calculated one from the Materials Project"}, "ground_state": {"method": "r²SCAN+U", "program": "dft", "energy_above_hull_meV_per_atom": 5, "magnetic_order": "antiferromagnetic", "kind_of_order_is_decided_in_this_method": false}, "notes_on_the_results": {"notes": ["The Born charges, as means over directions and each element's atoms, are 1.17 for K, 3.15 for Mn and −0.92 for F. A line's dipole needn't follow from the mean Born charges, since their principal values run from −1.50 to −0.63 for F. A flat surface's strongest phonon polariton, at which the permittivity is −1, lies at 672 cm⁻¹.", "The remaining notes are on the crystal's structure and ground state.", "The crystal lies 5 meV per atom above another structure of this formula, one built by analogy with a form of K₂TcF₆, in space group P-3m1.", "The magnetic order is undecided, since the lowest states are too close to rank with confidence.", "The gap depends on the order: in r²SCAN+U and on the same k-points, another state, with a net moment of 3.0 μB per formula unit, has a gap that is 0.08 eV narrower."]}, "run_times": {"this_property": ["r²SCAN+U finite-difference Γ-point phonons with their ground state (18 atoms, 36 k-points, spin-polarised): 33 s on 16 vCPUs (AMD EPYC).", "r²SCAN+U single point with Berry-phase polarisation, 9 runs (18 atoms, 48 k-points, spin-polarised): 13 to 33 s each on 4 vCPUs (Intel Xeon), summing to 3.9 min.", "r²SCAN+U single point with Berry-phase polarisation, 2 runs (18 atoms, 48 k-points, spin-polarised): 16 to 17 s each on 16 vCPUs (Intel Xeon).", "HSE06 single point (18 atoms, 8 k-points, spin-polarised): 7 s on 16 vCPUs (AMD EPYC).", "HSE06 DFPT permittivity and Born charges with their ground state (18 atoms, 8 k-points, further k-points of its own for the field's response, spin-polarised): 2.4 min on 16 vCPUs (Intel Xeon).", "Together these used 73 vCPU-minutes."]}}